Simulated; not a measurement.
{"formula": "RuRh2Pd", "space_group": "R-3m", "property": "Bader charges", "method": {"name": "r²SCAN, with Bader's analysis of the density", "program": "our DFT code", "known_error": "In our tests on over 100 crystals, our DFT code's and VASP's mean charges of an element differed by 0.01 e in the median, and by about 0.3 e at most, in perchlorates, where our DFT code's match a calculation with all the electrons."}, "notes": ["A Bader charge is not an oxidation state: in a salt it's usually smaller, and in an alloy it also counts how the atoms share the space.", "Our own script averages the atoms' charges, and gives any maximum of the density on a bond between two like atoms of a non-metal or metalloid to those atoms.", "Electrons between the atoms, as in an electride, count as an atom's unless the density has a maximum there."], "structure": {"cell": {"a": 2.699, "c": 26.546}, "sites": [["Ru", "3a", 0, 0, 0], ["Rh", "6c", 0, 0, 0.2533], ["Pd", "3b", 0, 0, 0.5]], "relaxed_in": "r²SCAN", "starting_structure": "a calculated one from the Alexandria database"}, "values": {"mean_charges_e": {"Ru": 0.18, "Rh": -0.05, "Pd": -0.09}, "mean_basin_volumes_Å3": {"Ru": 13.2, "Rh": 14.0, "Pd": 14.5}}, "ground_state": {"method": "r²SCAN", "program": "our DFT code", "energy_above_hull_meV_per_atom": 28, "magnetic_order": "none"}, "run_times": {"this_property": ["Our DFT code, r²SCAN single point with Bader charges (4 atoms, 4,563 k-points): 26 s on 4 vCPUs (AMD EPYC)."]}}